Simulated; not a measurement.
{"formula": "Zr2V3Ni", "space_group": "R-3m", "property": "magnetic moments under pressure", "method": {"name": "r²SCAN, from cells of slightly less and more volume with the shape and atoms relaxed, at 0 K", "program": "dft", "known_error": "In our tests of r²SCAN on three strongly magnetic metals, the net moment's fall with pressure was within 12% of the measured one in two of them, but three times too small in YFe₂, and in 29 crystals whose d ln m/d ln V was 1 or more, another meta-GGA found no magnetic order in half, and typically differed by a factor of two in the rest."}, "caution": "The crystal's structure or ground state is in some doubt; see the notes after the results.", "values": {"log_moment_slope_with_log_volume": 31.0, "hydrostatic_bulk_modulus_GPa": 127}, "structure": {"cell": {"a": 5.064, "c": 12.911}, "sites": [["Zr", "6c", 0, 0, 0.3733], ["V", "9d", 0.5, 0, 0.5], ["Ni", "3a", 0, 0, 0]], "relaxed_in": "r²SCAN", "starting_structure": "a calculated one from the Alexandria database"}, "ground_state": {"method": "r²SCAN", "program": "dft", "energy_above_hull_meV_per_atom": null, "magnetic_order": "antiferromagnetic", "kind_of_order_is_decided_in_this_method": false}, "notes_on_the_results": {"notes": ["With 0.5% less and more volume (steps of 0.005 in ln V), and the shape and atoms relaxed, in the same magnetic order, the pressure changes by +0.645 and −0.629 GPa, which is a bulk modulus of 127 GPa. Each 1% of volume changes a by 0.41% and c by 0.18%.", "The integral of the spin density's size, which is 0.31 μB per atom, changes by −16.81% when squeezed and by +14.19% when stretched, so d ln m/d ln V is 31.00.", "The usual steps of 2%, with a looser tolerance on the forces, were set aside, since a cell's spin density had fallen by over half, or doubled. That may be the crystal's own response, in which case these results hold only for small changes of volume, or it may be numerical, as where a run ends in a higher electronic state.", "The three cells that give the values were all relaxed in the DFT code. The run times, inputs and messages also cover those of the larger steps.", "The remaining notes are on the crystal's structure and ground state.", "The magnetic order is undecided, since the lowest states are too close to rank with confidence. DFT often gives a metal weak moments that the real one lacks, so this one's may not be real.", "In its magnetic order, a distortion strains the crystal by up to 0.2% and shifts atoms by up to 0.01 Å, which is averaged out in the structure that is given."]}, "run_times": {"this_property": ["r²SCAN relaxation in a fixed cell, 11 runs (12 atoms, 500 k-points, spin-polarised): from 1.7 min (1 step) to 4.2 min (3 steps) on 16 vCPUs, summing to 34 min.", "r²SCAN relaxation in a fixed cell, 3 runs (12 atoms, 500 k-points, spin-polarised): from 2.9 min to 4.8 min (both of those: 2 steps) on 16 vCPUs (Intel Xeon), summing to 12 min.", "Together these used 12 vCPU-hours."]}}